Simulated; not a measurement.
{"formula": "Co5FeS8", "space_group": "F-43m", "property": "orbital make-up of the electronic states", "method": {"name": "r²SCAN, with Löwdin's projections of the states", "program": "our DFT code", "known_error": "In our tests on 61 crystals, our DFT code and VASP agreed within 0.05 eV on a centre and 1 point on a share nine times in ten, but another choice of orbitals often changes a share by 10 to 60% of itself, and typically moves a centre by 0.1 eV, or by 0.3 for an early metal's d and 0.7 for a metal's p."}, "notes": ["Our DFT code projects the states on free atoms' orbitals, made orthogonal by Löwdin's method, and our own script averages over energy, so counts and shares are approximate.", "A shell's centre is the mean energy of the middle 80% of its filled states, over all its element's atoms, and its marks are the means around their 10% and 90% points. Its count includes its share of the bonds, so a formally empty shell has one too.", "Energies are from the valence-band top, and states are counted down to −12 eV, or −17 for S 3p. A shell may have gaps between its marks, so its centre is a mean and needn't be a level. Weight in a distant band can pull a mark far out, and the centre too.", "The shares of the highest filled and the lowest empty state are means over any states that are degenerate with them. Those within 0.3 eV can differ, since a flatter band nearby can outweigh that state.", "The rest of the states lies in shells that aren't named, such as most elements' outer s, or in no orbital, as between the atoms. Most metals' empty p shells aren't projected on, so their neighbours' counts and shares take in part of that weight.", "The remaining notes are on the crystal's structure and ground state.", "r²SCAN's large moments can open a gap in a chalcogenide or pnictide of Fe, Co or Ni that is really a metal, as FeSe is, though a real gap may also be over twice as wide.", "r²SCAN can choose the wrong magnetic order, or give one to a crystal that really has none."], "caution": "The crystal's structure or ground state is in some doubt; see the notes after the results.", "values": {"filled_shells": {"Co 3d": {"electrons_per_atom": 7.6, "centre_eV": -2.33, "lower_mark_eV": -4.9, "upper_mark_eV": -1.1}, "Fe 3d": {"electrons_per_atom": 6.4, "centre_eV": -3.15, "lower_mark_eV": -5.4, "upper_mark_eV": -0.6}, "S 3p": {"electrons_per_atom": 4.6, "centre_eV": -4.39, "lower_mark_eV": -6.6, "upper_mark_eV": -1.6}}, "shares_within_0.3_eV_of_the_valence_band_top_percent": {"Fe 3d": 58, "S 3p": 21, "Co 3d": 17, "the rest": 4}, "shares_within_0.3_eV_of_the_conduction_band_bottom_percent": {"Co 3d": 50, "Fe 3d": 22, "S 3p": 19, "the rest": 9}, "shares_of_the_highest_filled_state_percent": {"Fe 3d": 49, "S 3p": 33, "Co 3d": 14, "the rest": 3}, "shares_of_the_lowest_empty_state_percent": {"Co 3d": 69, "S 3p": 19, "Fe 3d": 1, "the rest": 11}, "other_spins_edge_below_the_valence_band_top_eV": 0.44, "other_spins_edge_above_the_conduction_band_bottom_eV": 0.03, "top_and_bottom_have_opposite_spins": true}, "structure": {"cell": {"a": 9.485}, "sites": [["Co", "4a", 0, 0, 0], ["Co", "16e", 0.625, 0.625, 0.625], ["Fe", "4c", 0.25, 0.25, 0.25], ["S", "16e", 0.3877, 0.3877, 0.3877], ["S", "16e", 0.863, 0.863, 0.863]], "relaxed_in": "r²SCAN", "starting_structure": "a calculated one from the Alexandria database"}, "ground_state": {"method": "r²SCAN", "program": "our DFT code", "energy_above_hull_meV_per_atom": 11, "magnetic_order": "ferrimagnetic", "kind_of_order_is_decided_in_this_method": false}, "notes_on_the_results": {"notes": ["The remaining notes are on the crystal's structure and ground state.", "The magnetic order is undecided, since the states that were compared may fill their orbitals differently.", "A distortion to a lower symmetry strains the crystal by up to 0.3% and shifts atoms by up to 0.01 Å, which is averaged out in the structure that is given."]}, "run_times": {"this_property": ["Our DFT code, r²SCAN single point with density of states (14 atoms, 8×8×8 k-mesh, 12×12×12 k-mesh for the density of states, spin-polarised): 1.7 min on 16 vCPUs (AMD EPYC)."]}}